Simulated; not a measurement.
{"formula": "Mg2Rh2Zn3", "space_group": "C2/m", "property": "plasma frequency and Fermi velocity", "method": {"name": "r²SCAN", "program": "The DFT code and BoltzTraP2 26.3.1", "known_error": "In our tests on 28 metals, its plasma frequencies missed the measured ones by 13% in the median and were mostly too high, most of all in the magnets Fe and FeSn, at 1.7 and 2.6 times the measured."}, "notes": ["BoltzTraP2 interpolated the bands from 614 irreducible k-points. The sums over the Fermi surface are at 300 K, without spin–orbit coupling. The plasma frequency is Drude's, unscreened. All electrons are taken to have one mean free path λ, which isn't calculated. Correlations that make electrons heavier are left out."], "structure": {"cell": {"a": 9.728, "b": 3.163, "c": 6.744, "beta": 97.9}, "sites": [["Mg", "4i", 0.1267, 0, 0.4282], ["Rh", "4i", 0.4148, 0, 0.2582], ["Zn", "2a", 0, 0, 0], ["Zn", "4i", 0.2903, 0, 0.8672]], "relaxed_in": "r²SCAN", "starting_structure": "a calculated one from the Alexandria database"}, "values": {"plasma_frequency_eV": 4.31, "rms_fermi_velocity_1e5_m_per_s": 6.31, "resistivity_times_mean_free_path_1e-16_ohm_m2": 17.9, "lowest_plasma_frequency_eV": 3.71, "highest_plasma_frequency_eV": 4.98, "resistivity_times_mean_free_path_along_best_axis_1e-16_ohm_m2": 14.0, "resistivity_times_mean_free_path_along_worst_axis_1e-16_ohm_m2": 22.3}, "ground_state": {"method": "r²SCAN", "program": "dft", "energy_above_hull_meV_per_atom": 38, "magnetic_order": "none"}, "notes_on_the_results": {"notes": ["The plasma frequency is 4.98 eV at 8° from a, 4.13 at 8° from the normal to the ab plane and 3.71 along b, with a root mean square of 4.31. On their own k-mesh, these sums have 0.26 states per eV and atom at the Fermi level.", "The resistivity times λ is 14.0 × 10⁻¹⁶ Ω m² at 2° from a, 19.6 at 2° from the normal to the ab plane and 22.3 along b, with a harmonic mean of 17.9."]}, "run_times": {"this_property": ["r²SCAN single point with band energies, 3 runs (7 atoms, 480 k-points): from 10 s (bands at 208 k-points) to 12 s (bands at 320 k-points) on 16 vCPUs (AMD EPYC), summing to 32 s.", "BoltzTraP2, band interpolation and Boltzmann transport, 2 runs (7 atoms, 4 bands): 7 s (208 irreducible k-points) and 7 s (614 irreducible k-points) on 4 vCPUs (AMD EPYC).", "Together these used 9.5 vCPU-minutes."]}}